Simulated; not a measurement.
{"formula": "TlMnAuCl6", "space_group": "C2", "property": "relaxed structure and formation energy", "method": {"name": "r²SCAN+U+rVV10 (U = 1.7 eV on Mn)", "program": "our DFT code", "known_error": "On oxides and halides with a U in our tests, it missed measured formation enthalpies by 0.03 eV per atom and volumes by 2% on average. Its competing phases and elements may have used any of our builds. Put on one zero, their energies agreed within 0.13 meV per atom in nine of ten, but about one magnetic run in fifty ended in another state."}, "notes": ["A learned potential took the relaxation's first steps, and DFT finished it. No distortion of lower symmetry was looked for, except any that an order of spins or orbitals brings, so the crystal may be unstable against one.", "The values with spin–orbit coupling rest on a further run, with no atom moved and the spins started along c. All the others leave it out. In our tests on six compounds, our DFT code and VASP differed by 0.01 eV per atom on average in the coupling's effect on the formation energy.", "The hull is built from a list of measured and predicted phases of these elements, in the same method. Most of those were relaxed by a learned potential and then loosely by DFT, which in a few left the potential's cell as it was.", "The energies of the metals with a U, and of O₂, F₂ and Cl₂, each have a shift that is fitted to measured formation enthalpies.", "A label such as Cl1 counts that element's sites, in the structure's order.", "The formation energy is relative to hcp Tl, Mn's fitted energy, fcc Au and Cl₂'s fitted energy.", "Our list of phases has no other structure of this formula, so none was compared.", "Its gap is called direct or indirect in the zone of the magnetic cell, which is twice as large as the crystal's primitive cell and folds its bands.", "In our tests on five chlorides and bromides, the gap in r²SCAN with a U was up to 1.5 eV too narrow.", "r²SCAN+U+rVV10 can choose the wrong magnetic order, or give one to a crystal that really has none."], "caution": "Some of these results are doubtful; see the notes after them.", "structure": {"cell": {"a": 7.008, "b": 10.497, "c": 6.997, "beta": 96.88}, "sites": [["Tl", "2a", 0, 0, 0], ["Mn", "2b", 0, 0.3135, 0.5], ["Au", "2b", 0, 0.677, 0.5], ["Cl", "4c", 0.1412, 0.5164, 0.693], ["Cl", "4c", 0.1678, 0.1997, 0.7624], ["Cl", "4c", 0.1822, 0.8302, 0.6779]], "relaxed_in": "r²SCAN+U+rVV10 (U = 1.7 eV on Mn)", "before_relaxation": {"source": "a calculated one from the Alexandria database", "space_group": "C2", "cell": {"a": 7.481, "b": 10.797, "c": 6.866, "beta": 97.14}, "sites": [["Tl", "2a", 0, 0, 0], ["Mn", "2b", 0, 0.3447, 0.5], ["Au", "2b", 0, 0.691, 0.5], ["Cl", "4c", 0.1189, 0.5105, 0.7013], ["Cl", "4c", 0.1322, 0.211, 0.7211], ["Cl", "4c", 0.1883, 0.8404, 0.6895]]}}, "values": {"formation_energy_eV_per_atom": -0.939, "energy_above_hull_meV_per_atom": 86, "band_gap_eV": 0.91, "gap_is_direct": false, "least_direct_gap_eV": 1.03, "density_g_per_cm3": 4.35, "volume_Å3_per_atom": 28.39, "magnetic_order": "antiferromagnetic", "kind_of_order_is_decided_in_this_method": false, "net_moment_μB_per_formula_unit": 0.0, "formation_energy_with_spin_orbit_eV_per_atom": -0.924, "band_gap_with_spin_orbit_eV": 0.92, "dimensions_of_bonding": 3, "is_polar": true, "nearest_neighbours_Å": {"Au–Cl": 2.31, "Mn–Cl": 2.38, "Tl–Cl": 3.0}, "neighbours": {"Tl": "6 Cl (2 at 3.00, 2 at 3.11 and 2 at 3.25 Å) [TlCl₆ octahedron, angles 78 to 114°]", "Mn": "6 Cl (2 at 2.38, 2 at 2.65 and 2 at 2.68 Å) [MnCl₆ octahedron, uneven bonds, angles 73 to 120°]", "Au": "6 Cl (2 at 2.31, 2 at 2.32 and 2 at 3.14 Å) [AuCl₄ square, angles 86 to 92°]", "Cl1": "1 Au at 2.31 Å, 1 Mn at 2.65 Å (Au–Cl–Mn 100°) and 1 Tl at 3.11 Å", "Cl2": "1 Mn at 2.38 Å, 1 Tl at 3.00 Å and 1 Au at 3.14 Å", "Cl3": "1 Au at 2.32 Å, 1 Mn at 2.68 Å (Au–Cl–Mn 98°) and 1 Tl at 3.25 Å"}, "shortest_distances_of_other_pairs_Å": {"Mn–Au": 3.79}, "lowest_mixture_of_other_formulas": [{"formula": "TlAuCl4", "space_group": "C2/c", "share_of_atoms": 0.667, "formation_energy_eV_per_atom": -0.719, "structure_is_from": "the Materials Project"}, {"formula": "MnCl2", "space_group": "R-3m", "share_of_atoms": 0.333, "formation_energy_eV_per_atom": -1.635, "structure_is_from": "the Materials Project"}], "energy_above_that_mixture_meV_per_atom": 86}, "notes_on_the_results": {"notes": ["The lowest orders that were compared lie within 1 meV per magnetic atom of each other, so in this method the crystal would order only below about 10 K, if at all, unless other pairs of spins couple more strongly.", "Through its 6 Cl, Tl shares corners with 6 Mn and 6 Au. Through its 6 Cl, Mn shares edges with 3 Au, and corners with 6 Tl. Through its 6 Cl, Au shares edges with 3 Mn, and corners with 6 Tl.", "The magnetic order is undecided, since the lowest states are too close to rank with confidence.", "The gap depends on the order: in r²SCAN+U+rVV10 and on the same k-points, another state, with a net moment of 5.0 μB per formula unit, has a gap that is 0.19 eV narrower.", "Occupations of the d shells' natural orbitals, out of 1 for each spin, with U = 1.7 eV on Mn: Mn, majority 1.00 × 3, 0.99 × 2 and minority 0.09, 0.08, 0.04, 0.03, 0.02."]}, "run_times": {"relaxation_and_ground_state": ["The learned potential PET-OMat, first guess at the structure, which DFT may not use (9 atoms): 9 s on 4 vCPUs (AMD EPYC).", "Our DFT code, r²SCAN+U+rVV10 single point, 2 runs (9 atoms, 36 k-points, spin-polarised): 8 to 9 s each on 4 vCPUs (AMD EPYC).", "Our DFT code, r²SCAN+U+rVV10 single point, 12 runs (spin-polarised): from 8 s (9 atoms, 96 k-points, light settings) to 37 s (9 atoms, 100 k-points, light settings) on 16 vCPUs (Intel Xeon), summing to 4.1 min.", "Our DFT code, r²SCAN+U+rVV10 search for the lowest filling of the orbitals (9 atoms, 12 k-points, spin-polarised, light settings): 15 s on 4 vCPUs (AMD EPYC).", "Our DFT code, r²SCAN+U+rVV10 relaxation, 5 runs (spin-polarised): from 9 s (9 atoms, 144 k-points, 2 steps) to 42 s (9 atoms, 72 k-points, 12 steps) on 16 vCPUs, summing to 2.2 min.", "Our DFT code, r²SCAN+U+rVV10 single point with band energies, 4 runs (18 atoms, spin-polarised): from 15 s (32 k-points, bands at 14 k-points) to 1.9 min (98 k-points, bands at 95 k-points) on 16 vCPUs, summing to 3.7 min.", "Our DFT code, r²SCAN+U+rVV10+SOC single point with band energies (18 atoms, 32 k-points, bands at 14 k-points): 69 s on 16 vCPUs (Intel Xeon).", "Together these used 3.0 vCPU-hours."]}}